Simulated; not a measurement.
{"formula": "C16H17NO5S", "space_group": "P-1", "property": "Bader charges", "method": {"name": "r²SCAN+rVV10, with Bader's analysis of the density", "program": "our DFT code", "known_error": "In our tests on over 100 crystals, our DFT code's and VASP's mean charges of an element differed by 0.01 e in the median, and by about 0.3 e at most, in perchlorates, where our DFT code's match a calculation with all the electrons."}, "notes": ["Sites are numbered by element in the order of the structure's list, and are given only where an element's atoms differ by 0.05 e or more.", "A Bader charge is not an oxidation state: in a salt it's usually smaller, and in an alloy it also counts how the atoms share the space.", "Our own script averages the atoms' charges, and gives any maximum of the density on a bond between two like atoms of a non-metal or metalloid to those atoms.", "The remaining notes are on the crystal's structure and ground state.", "In a crystal of molecules, the gap in r²SCAN+rVV10 was typically 35 to 45% narrower than by G₀W₀ in our tests."], "caution": "The crystal's structure or ground state is in some doubt; see the notes after the results.", "structure": {"cell": {"a": 8.055, "b": 8.479, "c": 12.553, "alpha": 101.74, "beta": 105.89, "gamma": 101.29}, "sites": [["C", "2i", 0.0185, 0.1817, 0.1133], ["C", "2i", 0.018, 0.2561, 0.0243], ["C", "2i", 0.1414, 0.7181, 0.0373], ["C", "2i", 0.1363, 0.8706, 0.8602], ["C", "2i", 0.1197, 0.381, 0.7706], ["C", "2i", 0.2071, 0.4744, 0.7018], ["C", "2i", 0.1801, 0.1017, 0.4248], ["C", "2i", 0.2349, 0.279, 0.4196], ["C", "2i", 0.2599, 0.4143, 0.524], ["C", "2i", 0.2936, 0.8418, 0.9216], ["C", "2i", 0.2978, 0.7633, 0.0097], ["C", "2i", 0.2544, 0.316, 0.324], ["C", "2i", 0.2869, 0.907, 0.5218], ["C", "2i", 0.3058, 0.4784, 0.3116], ["C", "2i", 0.3783, 0.946, 0.6494], ["C", "2i", 0.4649, 0.7231, 0.0712], ["H", "2i", -0.0202, 0.3166, 0.722], ["H", "2i", 0.1451, 0.6597, 0.1069], ["H", "2i", 0.1391, 0.5665, 0.675], ["H", "2i", 0.1321, 0.9296, 0.7908], ["H", "2i", 0.1257, 0.4704, 0.8486], ["H", "2i", 0.1432, 0.8518, 0.4961], ["H", "2i", 0.1407, 0.293, 0.005], ["H", "2i", 0.1885, 0.2885, 0.7948], ["H", "2i", 0.3484, 0.5386, 0.7477], ["H", "2i", 0.3135, 0.0243, 0.6952], ["H", "2i", 0.3698, 0.8304, 0.6753], ["H", "2i", 0.346, 0.8286, 0.4716], ["H", "2i", 0.4144, 0.8774, 0.9], ["H", "2i", 0.4437, 0.5874, 0.0536], ["H", "2i", 0.4998, 0.7699, 0.1642], ["H", "2i", 0.5192, 1.0128, 0.673], ["H", "2i", 0.4238, 0.2262, 0.9564], ["O", "2i", 0.0308, 0.0107, 0.3742], ["O", "2i", 0.1958, 0.3522, 0.5979], ["O", "2i", 0.3159, 0.0671, 0.4931], ["O", "2i", 0.3257, 0.5608, 0.5366], ["O", "2i", 0.3625, 0.2127, 0.1458], ["N", "2i", 0.3477, 0.6025, 0.2885], ["S", "2i", 0.2233, 0.1496, 0.1948]], "relaxed_in": "r²SCAN+rVV10", "starting_structure": "a measured one from the Crystallography Open Database"}, "values": {"mean_charges_e": {"C": 0.3, "H": 0.06, "O": -1.2, "N": -1.22, "S": 1.43}, "charges_of_unlike_sites_e": {"C1": -0.24, "C2": -0.03, "C3": -0.04, "C4": -0.04, "C5": 0.0, "C6": 0.41, "C7": 1.75, "C8": 0.05, "C9": 1.71, "C10": -0.03, "C11": -0.01, "C12": -0.03, "C13": 0.38, "C14": 0.98, "C15": 0.0, "C16": -0.03, "H1": 0.04, "H2": 0.08, "H3": 0.04, "H4": 0.1, "H5": 0.03, "H6": 0.08, "H7": 0.09, "H8": 0.03, "H9": 0.08, "H10": 0.02, "H11": 0.05, "H12": 0.09, "H13": 0.1, "H14": 0.03, "H15": 0.05, "H16": 0.02, "H17": 0.04, "O1": -1.21, "O2": -1.13, "O3": -1.14, "O4": -1.21, "O5": -1.32}, "mean_basin_volumes_Å3": {"C": 9.5, "H": 6.6, "O": 16.1, "N": 22.5, "S": 16.1}}, "ground_state": {"method": "r²SCAN+rVV10", "program": "our DFT code", "energy_above_hull_meV_per_atom": 260, "magnetic_order": "none"}, "notes_on_the_results": {"notes": ["The remaining notes are on the crystal's structure and ground state.", "The crystal's relaxation moved far from the starting structure.", "Its volume ends 8% smaller than in the measured structure from which it began. The calculation leaves out thermal and zero-point expansion."]}, "run_times": {"this_property": ["Our DFT code, r²SCAN+rVV10 single point with Bader charges (80 atoms, 60 k-points): 48 s on 16 vCPUs (AMD EPYC)."]}}